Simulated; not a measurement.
{"formula": "MoMnGe", "space_group": "I4/mmm", "property": "magnetic ground state among collinear orders", "method": {"name": "r²SCAN", "program": "dft", "known_error": "On metals of V to Ni other than oxides and halides in our tests, it told rightly whether a magnet has a net moment or is an antiferromagnet in 82 of 96, made strong magnets' net moments 14% too large on average, and gave moments to 13 of 22 that have no magnetic order. Its competing phases and elements may have used any of our builds. Put on one zero, their energies agreed within 0.13 meV per atom in nine of ten, but about one magnetic run in fifty ended in another state."}, "notes": ["The moments are spins alone, and a site's is that within a sphere whose radius is about 0.4 of its atom's shortest bond.", "Plain r²SCAN's moments in the antiferromagnetic metals that we tested were about right where the measured ones are large, but 1 to 2 μB too high where those are about 2 μB or less. Plain r²SCAN also gives moments, small or large, to many metals that have no magnetic order.", "r²SCAN's large moments on Mn made several metals' volumes over 5% too large in our tests."], "caution": "Some of these results are doubtful; see the notes after them.", "structure": {"cell": {"a": 3.664, "c": 13.093}, "sites": [["Mo", "4e", 0, 0, 0.1622], ["Mn", "4c", 0, 0.5, 0], ["Ge", "4e", 0, 0, 0.3608]], "relaxed_in": "r²SCAN", "starting_structure": "a calculated one from the Alexandria database"}, "values": {"magnetic_order": "antiferromagnetic", "kind_of_order_is_decided_in_this_method": true, "net_moment_μB_per_formula_unit": 0.0, "site_moments_μB": {"Mn": [3.11, -3.11]}, "list_of_orders": [{"order": "the ground state's order (spins opposed in all of the Mn–Mn pairs at 2.59 Å and none at 6.55 Å)", "energy_meV_per_magnetic_atom": -101}, {"order": "spins opposed in all of the Mn–Mn pairs at 2.59 Å and all at 6.55 Å", "energy_meV_per_magnetic_atom": -84}, {"order": "parallel spins on Mn with Mo opposed", "energy_meV_per_magnetic_atom": 0}, {"order": "spins opposed in half of the Mn–Mn pairs at 2.59 Å and half at 6.55 Å", "energy_meV_per_magnetic_atom": 6.8}]}, "ground_state": {"method": "r²SCAN", "program": "dft", "energy_above_hull_meV_per_atom": 112}, "notes_on_the_results": {"notes": ["By their coarse meshes of k-points, the list's energies can be several meV off.", "Spins are opposed in all of the Mn–Mn pairs at 2.59 Å and in none at 3.66 Å. The spins form alternating (100) layers, 1.8 Å apart.", "This is the lowest state found from 22 collinear starts. The list's distances and energies, per Mn, are from rougher runs with fewer k-points, on one structure close to the final one. With the two compared states relaxed and with the full k-points, this state lies 70 meV per Mn below parallel spins. The list leaves out further states, from +18.8 up."]}}